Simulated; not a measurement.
{"formula": "Sr3Cu2Si2", "space_group": "C2/m", "property": "band gap", "method": {"name": "HSE06, without phonons or spin–orbit coupling", "program": "dft", "known_error": "In our tests HSE06 closed several narrow gaps, of up to 0.3 eV, and an optical one of 0.75 eV. A zero can also be false where the real crystal has a lower symmetry."}, "structure": {"cell": {"a": 11.25, "b": 4.596, "c": 7.524, "beta": 112.31}, "sites": [["Sr", "2a", 0, 0, 0], ["Sr", "4i", 0.1827, 0, 0.6424], ["Cu", "4i", 0.3135, 0, 0.0804], ["Si", "4i", 0.4835, 0, 0.6506]], "relaxed_in": "r²SCAN", "starting_structure": "a calculated one from the Alexandria database"}, "values": {"band_gap_eV": 0.0}, "ground_state": {"method": "r²SCAN", "program": "dft", "energy_above_hull_meV_per_atom": 105, "band_gap_eV": 0.0, "magnetic_order": "none"}, "run_times": {"this_property": ["HSE06 single point with band energies (7 atoms, 100 k-points, bands at 8 k-points): 13 s on 16 vCPUs (AMD EPYC)."]}}